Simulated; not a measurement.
{"defect": "Ga in place of Al", "place": "1.9 Å into the amorphous Al₂SiO₅ from interface 1, the Ga face, (0001), of GaN under Al₂SiO₅", "stack": "Al₂SiO₅ on GaN(0001)", "series": ["Ga on the Al site of amorphous Al₂SiO₅ in a stack of Al₂SiO₅ on GaN(0001), by its depth at interface 1, the Ga face, (0001), of GaN under Al₂SiO₅"], "model": "The clean cell has 275 atoms and is 11.5 × 11.5 Å in the plane. It repeats 13 Å of GaN and 11 Å of amorphous Al₂SiO₅, with no vacuum. The cell is a periodic stack of 13 Å of GaN(0001), at its own r²SCAN lattice in the plane, and 11 Å of amorphous Al₂SiO₅, of about 2.8 g/cm³. The channel's two faces have 14 Ga–O, 7 N–Al, 5 N–Si, 3 N–H and 1 Ga–H bonds. The film has just enough oxygen to close every shell. The learned potentials NEP89 and PET-MAD melted the film and cooled it over about 110 ps, with restraints that kept the faces' chosen bonds, the layers and a small dipole, and kept it from crystallising. It was chosen from several such quenches for a clean gap and a weak field in the channel, in r²SCAN. r²SCAN made and undid 12 defects in it, to let it settle, and relaxed its atoms and its period. A real interface has many local structures, and this is only one model.", "method": "Plane-wave PAW DFT in our DFT code, with waves that fade out about a cutoff of 510 eV and end at 561, the one k-point (¼, ¼, ¼) and 0.01 eV of Gaussian smearing. The meta-GGA r²SCAN and the screened hybrid HSE06 each relaxed all the atoms, at a fixed lattice. The learned potential PET-MAD, which knows no charge, relaxed 40 starts near this site and proposed 8 forms. Rough neutral single points, and then the relaxed states' orbitals, suggested which charges could be stable with the Fermi level between about -0.8 and 4.8 eV on HSE06's scale below. No charge past ±4 was tried, nor past ±2 in a cell that differs from the clean one only by an O atom or an added H. r²SCAN relaxed the likeliest forms, and some that were built by rule, with the charge 0 or −1. In each charge that it held, it also relaxed any new form among the lowest two that another learned potential found from those forms and 32 or more distortions. That search had two rounds, whose starts and forms are counted together, repeats included. The second had more and other distortions, and handed up to twice as many forms to r²SCAN. HSE06 relaxed the lowest of them and further starts, with the charge 0 or −1. Each charge's lowest state was then solved again, in every functional, with a free spin and a search for lower electronic states. A charge counts only if it stays at the defect. Its periodic images are removed by this study's own solution of Komsa and Pasquarello's model, with a Gaussian charge and a fitted dipole between layers of calculated permittivity, lined up at the far atoms. As a check, HSE06 relaxed each state again in a cell of twice the area, without that search. A layer's band edges are calculated apart, in the same functional on a k-mesh, and lined up by the potential at its inner atoms. They are the bulk material's, and lack a thin layer's confinement, though a monolayer's are those of the lone sheet. A crystal's have r²SCAN's shift from spin–orbit coupling, which nothing else has, and a glass's lie in the tails of its bands. No energy has vibrations or temperature.", "known_errors": "Against 10 measured levels of dangling bonds at Si and SiC under SiO₂, HSE06 was 0.58 eV off on average (28% of the gap). That failed our check, as it did no better between like cases than predicting no change. On Si its +1/0 levels were on average 0.31 eV too low (28%), and its 0/−1 levels 0.13 eV too high (12%). On SiC those of a C adatom over a second-layer C, which may not be the measured centre, were 2.01 eV too high (62%). On the hollow site, which was tried afterwards, its +1/0 level was 0.43 eV too low (13%), and its 0/−1 level 0.92 eV too high (28%). Against 46 measured levels of main-group defects in bulk crystals, placed in the middle of such stacks' channels, HSE06 gave a value for 43, and was 0.13 eV off on average (7% of the gap). That missed our marks, but beat predicting no change between like cases. Against 24 measured levels of transition metals placed likewise, HSE06 was 0.18 eV off on average (13% of the gap). That passed our check. Against 9 measured levels in insulators, which are less surely assigned, HSE06 gave a value for 7, and was 0.54 eV off on average (8% of the insulator's calculated gap), mostly too low. That missed our marks, but beat predicting no change between like cases. Against 36 measured valence offsets at insulators, HSE06 was 0.73 eV off on average (36% of their size), mostly too low. That missed our marks, but beat predicting no change between like cases. HSE06's isotropic hyperfine couplings were a median of 22% from 9 measured ones. That missed our marks, but beat predicting no change between like cases. A 4×4 k-mesh moved r²SCAN's formation energies of seven defects by up to 0.03 eV (about 1%) in a stack on Si that is 12 Å wide, and a Si vacancy's by 0.18 eV (about 5%) in one of 11 Å. The search for forms had one round unless the method says two, and it can miss a lower one, above all in a glass. After one round, a harder search put some charge over 0.1 eV lower in r²SCAN in 18 of 70 random defects, by 0.55 eV on average (19% of those formation energies) and up to 1.3. After two, a third round did so in 8 of 50 others, by 0.47 eV on average (23% of those formation energies) and up to 1.0. A state with fewer than two unpaired electrons had our DFT code's light search for lower electronic states, and its standard one lowered none of 180 such states. In 139 defects, VASP's r²SCAN levels on the same structures differed by 0.02 eV on average (0.8% of the first layer's HSE06 gap).", "notes": ["None of the other charges that were tried gave HSE06 a deep level in that range. This cell can't show a shallow level.", "The defect may have further levels in its own layer's wider gap, since a charge whose orbital lies in the bands of GaN can't be kept on it here."], "conventions": "Edges, levels and orbitals count from each functional's own valence edge of GaN, where that layer comes nearest to the defect. A formation energy has the Fermi level there, and exchanges atoms with α-Ga and fcc Al. A solid element has its r²SCAN structure, a dense k-mesh, and no spin unless it's Cr, Mn, Fe, Co or Ni. A hybrid's energy for a metal is a doubtful zero, as the program often warned there of an unstable state, and its search lowered Co and Ni by 0.1 to 0.3 eV an atom. Atoms keep their numbers in the clean stack. The near atoms' places count from the defect's centre, with z across the layers. Each is at its periodic image nearest that, so a bond may cross the cell's edge. An IAO charge is an atom's charge in our DFT code's intrinsic atomic orbitals.", "the_site_in_the_clean_stack_in_HSE06": {"atoms": [{"atom": "Al235", "bonds_angstrom": ["O 1.724", "O 1.798", "O 1.850", "O 1.914", "O 2.205"], "iao_charge": 1.32}]}, "band_edges_eV": {"HSE06": {"GaN": {"valence": 0.0, "conduction": 3.21}, "amorphous Al₂SiO₅": {"valence": -0.81, "conduction": 4.9}}, "HISS": {"GaN": {"valence": 0.0, "conduction": 4.06}, "amorphous Al₂SiO₅": {"valence": -1.05, "conduction": 5.71}}, "TASK": {"GaN": {"valence": 0.0, "conduction": 3.11}, "amorphous Al₂SiO₅": {"valence": -0.65, "conduction": 5.87}}, "r²SCAN": {"GaN": {"valence": 0.0, "conduction": 2.36}, "amorphous Al₂SiO₅": {"valence": -0.53, "conduction": 4.08}}, "G₀W₀ from HSE06, in the bulk crystal, on HSE06's scale, with no like correction to the defect's levels": {"known_error": "G₀W₀'s edges aren't shown to be better than the hybrids'. It has no vertex terms or vibrations, its gap of Si is 1.41 eV, or 26% over the 1.12 measured at room temperature, and a start from r²SCAN made seven crystals' gaps 6 to 15% narrower.", "GaN": {"valence": -0.8, "conduction": 3.11}}}, "lowest held charges as the Fermi level rises through the gap of GaN": {"HSE06": ["0"], "HISS": ["0"], "TASK": ["0"], "r²SCAN": ["0"]}, "charge_states": [{"charge": "0", "formation_energy_eV": {"HSE06": 2.81, "HISS": 2.97, "r²SCAN": 2.88}, "in_HSE06": {"net_spin_moment_mu_B": 0, "atoms": [{"atom": "Ga276", "bonds_angstrom": {"O157": 1.787, "O153": 1.871, "O203": 1.917, "O185": 1.985, "O154": 2.288}, "iao_charge": 1.16}], "new_bonds_angstrom": {"O153–Ga276": 1.87, "O154–Ga276": 2.29, "O157–Ga276": 1.79, "O185–Ga276": 1.98, "O203–Ga276": 1.92}, "largest_move_of_a_host_atom_angstrom": {"within 5 Å": 0.11, "beyond": 0.03}, "included_correction_for_periodic_images_eV": 0.0, "near_atoms_angstrom": {"Ga276": [0.0, 0.0, 0.0], "O157": [1.46, 0.45, -0.93], "O153": [-1.02, -1.24, -0.97], "O203": [-1.07, 0.91, 1.3], "O185": [0.81, -1.2, 1.36], "O154": [-1.29, 1.57, -1.06], "Si238": [-1.67, 2.18, 0.38], "Si255": [2.12, -1.94, 0.67], "Al206": [-2.54, -1.84, -0.31], "O193": [-2.47, -1.42, 1.46], "Ga142": [1.45, 0.86, -2.72], "Ga138": [-0.76, -1.37, -2.86], "O156": [1.96, -2.5, -0.87], "Al246": [-2.1, 0.09, 2.65], "N124": [-0.3, 0.39, -3.48], "Al178": [0.59, -1.64, 3.19], "Ga139": [-1.62, 1.66, -2.87]}}, "change of HSE06's formation energy in a cell of twice the area, eV": 0.0}], "charges_tried_and_not_held": {"HSE06": {"−1": "an electron lay in the stack's own empty states, wholly or in part"}, "r²SCAN": {"−1": "an electron lay in the stack's own empty states, wholly or in part"}}, "agreement_of_the_functionals": {"formation_energies_of_one_sign": "1 of 1"}, "run_times": ["r²SCAN relaxation in our DFT code (275 atoms): 123 s on 16 vCPUs (AMD EPYC).", "search of the defect's forms with the learned potential PET-MAD, 2 runs (275 atoms): 208 to 315 s each on 16 vCPUs (AMD EPYC).", "r²SCAN single point with a search for lower states in our DFT code (275 atoms): 134 s on 16 vCPUs (AMD EPYC).", "r²SCAN rough single points on the proposed forms in our DFT code (275 atoms): 181 s on 16 vCPUs (AMD EPYC 9755).", "r²SCAN relaxation in our DFT code, 4 runs (275 atoms): 12 to 31 s each on one H100.", "relaxations with a learned potential, and not DFT, 2 runs (275 atoms): 8 to 13 s each on one shared H100.", "r²SCAN single point with a search for lower states in our DFT code (275 atoms): 14 s on one H100.", "HSE06 relaxation in our DFT code (275 atoms): 426 s on 16 vCPUs (AMD EPYC).", "HSE06 single point with a search for lower states in our DFT code (275 atoms): 43 s on one H200.", "HSE06 relaxation in our DFT code, 3 runs (275 to 550 atoms): 25 to 36 s each on one H100.", "HSE06 single point with a search for lower states in our DFT code (275 atoms): 49 s on one H100.", "HISS single point with a search for lower states in our DFT code, 2 runs (275 atoms): 74 to 75 s each on one H100.", "TASK single point with a search for lower states in our DFT code (275 atoms): 13 s on one H100.", "TASK single point with a search for lower states in our DFT code (275 atoms): 131 s on 16 vCPUs (AMD EPYC).", "HSE06 relaxation in our DFT code (550 atoms): 34 s on one H200."]}